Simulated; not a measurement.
{"formula": "Sr2CaPt", "space_group": "Cmcm", "property": "plasma frequency and Fermi velocity", "method": {"name": "r²SCAN+rVV10", "program": "The DFT code and BoltzTraP2 26.3.1", "known_error": "In our tests on 28 metals, its plasma frequencies missed the measured ones by 13% in the median and were mostly too high, most of all in the magnets Fe and FeSn, at 1.7 and 2.6 times the measured."}, "notes": ["BoltzTraP2 interpolated the bands from 2392 irreducible k-points. The sums over the Fermi surface are at 300 K, without spin–orbit coupling. The plasma frequency is Drude's, unscreened. All electrons are taken to have one mean free path λ, which isn't calculated. Correlations that make electrons heavier are left out."], "values": {"plasma_frequency_eV": 2.06, "rms_fermi_velocity_1e5_m_per_s": 3.7, "resistivity_times_mean_free_path_1e-16_ohm_m2": 45.8, "lowest_plasma_frequency_eV": 1.64, "highest_plasma_frequency_eV": 2.36, "resistivity_times_mean_free_path_along_best_axis_1e-16_ohm_m2": 38.1, "resistivity_times_mean_free_path_along_worst_axis_1e-16_ohm_m2": 64.1}, "structure": {"cell": {"a": 4.176, "b": 13.648, "c": 9.868}, "sites": [["Sr", "8f", 0, 0.1468, 0.0686], ["Ca", "4c", 0, 0.4087, 0.25], ["Pt", "4c", 0, 0.7636, 0.25]], "relaxed_in": "r²SCAN+rVV10", "starting_structure": "a calculated one from the Alexandria database"}, "ground_state": {"method": "r²SCAN+rVV10", "program": "dft", "energy_above_hull_meV_per_atom": 37, "magnetic_order": "none"}, "notes_on_the_results": {"notes": ["The plasma frequency is 2.36 eV along b, 2.13 along a and 1.64 along c, with a root mean square of 2.06. On their own k-mesh, these sums have 0.42 states per eV and atom at the Fermi level.", "The resistivity times λ is 38.1 × 10⁻¹⁶ Ω m² along b, 42.3 along a and 64.1 along c, with a harmonic mean of 45.8.", "The remaining notes are on the crystal's structure and ground state.", "Another structure of this formula, one from Alexandria in space group Pnma, lies 8 meV per atom below the crystal."]}, "run_times": {"this_property": ["r²SCAN+rVV10 single point with band energies, 10 runs (8 atoms, 160 k-points): from 9 s (bands at 320 k-points) to 27 s (bands at 1,196 k-points) on 16 vCPUs (AMD EPYC), summing to 2.8 min.", "BoltzTraP2, band interpolation and Boltzmann transport, 5 runs (8 atoms, 6 bands): from 2 s (66 irreducible k-points) to 27 s (2,392 irreducible k-points) on 4 vCPUs (Intel Xeon), summing to 40 s.", "Together these used 47 vCPU-minutes."]}}